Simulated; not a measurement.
{"formula": "ScHfAu", "space_group": "P4mm", "property": "magnetic ground state among collinear orders", "method": {"name": "r²SCAN", "program": "dft", "known_error": "On metals with no moment on V to Ni or in an f shell in our tests, it told rightly whether a magnet has a net moment or is an antiferromagnet in 4 of 7, gave moments to 7 of 18 that have no magnetic order, and made weak magnets' moments several times too large. Its competing phases and elements may have used any of our builds. Put on one zero, their energies agreed within 0.13 meV per atom in nine of ten, but about one magnetic run in fifty ended in another state."}, "notes": ["The moments are spins alone, and a site's is that within a sphere whose radius is about 0.4 of its atom's shortest bond.", "A label such as Sc1 counts that element's sites, in the structure's order.", "The values with spin–orbit coupling rest on a further run, with no atom moved and the spins started along c. All the others leave it out."], "caution": "Some of these results are doubtful; see the notes after them.", "structure": {"cell": {"a": 3.303, "c": 11.324}, "sites": [["Sc", "1a", 0, 0, 0], ["Sc", "1a", 0, 0, 0.3073], ["Hf", "1a", 0, 0, 0.6217], ["Hf", "1b", 0.5, 0.5, 0.7996], ["Au", "1b", 0.5, 0.5, 0.1515], ["Au", "1b", 0.5, 0.5, 0.4675]], "relaxed_in": "r²SCAN", "starting_structure": "a calculated one from the Alexandria database"}, "values": {"magnetic_order": "antiferromagnetic", "kind_of_order_is_decided_in_this_method": false, "net_moment_μB_per_formula_unit": 0.0, "site_moments_μB": {"Sc1": [0.27, -0.27], "Hf2": [0.16, -0.16]}, "with_spin_orbit": {"sizes_of_spin_moments_μB": {"Sc": {"from": 0.0, "to": 0.27}, "Hf": {"from": 0.01, "to": 0.16}}}, "without_it_on_the_same_k_points": {"sizes_of_spin_moments_μB": {"Sc": {"from": 0.0, "to": 0.28}, "Hf": {"from": 0.01, "to": 0.16}}}, "list_of_orders": [{"order": "the ground state's order (spins opposed in none of the Sc1–Sc1 pairs at 3.30 Å and all of the Hf2–Sc1 pairs at 9.35 Å)", "energy_meV_per_magnetic_atom": -0.8}, {"order": "parallel spins", "energy_meV_per_magnetic_atom": 0}, {"order": "spins opposed in half of the Sc1–Sc1 pairs at 3.30 Å (no moment on Hf)", "energy_meV_per_magnetic_atom": 6.2}]}, "ground_state": {"method": "r²SCAN", "program": "dft", "energy_above_hull_meV_per_atom": 78}, "notes_on_the_results": {"notes": ["By their coarse meshes of k-points, the list's energies can be several meV off.", "The magnetic order is undecided, since the lowest states are too close to rank with confidence. One of them has a net moment of 0.4 μB per formula unit, and the values are for another. Spins are parallel out to 8.72 Å, and opposed in all of the Hf2–Sc1 pairs at 9.35 Å and in none at 9.89 Å. The spins form (001) layers 2.3 to 9.1 Å apart, two up and two down. DFT often gives a metal weak moments that the real one lacks, so this one's may not be real.", "This is the lowest state found from eight collinear starts. The list's distances and energies, per magnetic atom, are from rougher runs with fewer k-points, on the structure relaxed from parallel spins. With the full k-points, and relaxed only where that promised a gain, this state lies 0.9 meV per magnetic atom below parallel spins. Relaxing this order promised next to no gain, so its structure is the one to which the parallel start relaxed. The list leaves out the state without moments, which lies at +14.2. The atoms that count as magnetic here are half of the Sc and half of the Hf."]}}